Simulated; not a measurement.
{"formula": "SrTeO4", "space_group": "I4_1/a", "property": "Bader charges", "method": {"name": "r²SCAN, with Bader's analysis of the density", "program": "our DFT code", "known_error": "In our tests on over 100 crystals, our DFT code's and VASP's mean charges of an element differed by 0.01 e in the median, and by about 0.3 e at most, in perchlorates, where our DFT code's match a calculation with all the electrons."}, "notes": ["A Bader charge is not an oxidation state: in a salt it's usually smaller, and in an alloy it also counts how the atoms share the space.", "Our own script averages the atoms' charges, and gives any maximum of the density on a bond between two like atoms of a non-metal or metalloid to those atoms.", "The values leave out spin–orbit coupling.", "The remaining notes are on the crystal's structure and ground state.", "The gap in r²SCAN is typically 20 to 30% too narrow, by our tests."], "structure": {"origin_choice": 2, "cell": {"a": 5.467, "c": 11.939}, "sites": [["Sr", "4a", 0, 0.25, 0.125], ["Te", "4b", 0, 0.25, 0.625], ["O", "16f", 0.1509, 0.0128, 0.7075]], "relaxed_in": "r²SCAN", "starting_structure": "a calculated one from the Open Quantum Materials Database"}, "values": {"mean_charges_e": {"Sr": 1.7, "Te": 3.23, "O": -1.23}, "mean_basin_volumes_Å3": {"Sr": 16.3, "Te": 11.0, "O": 15.5}}, "ground_state": {"method": "r²SCAN", "program": "our DFT code", "energy_above_hull_meV_per_atom": 48, "magnetic_order": "none"}, "notes_on_the_results": {"notes": ["The remaining notes are on the crystal's structure and ground state.", "The crystal lies 48 meV per atom above another structure of this formula, a measured one (COD 2020520) in space group Pbcn."]}, "run_times": {"this_property": ["Our DFT code, r²SCAN single point with Bader charges (12 atoms, 200 k-points): 11 s on 4 vCPUs (AMD EPYC)."]}}